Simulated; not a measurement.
{"formula": "Ba2HfSe2S2", "space_group": "I4/mmm", "property": "point defect", "of": {"defect": "K on Ba's site"}, "method": {"name": "DD-RSH-CAM supercell at one k-point, with the atoms held where r²SCAN+rVV10 left them after a search in PBEsol, and corrected for its size", "program": "VASP 6.6.1, with our DFT code for the band gap and the permittivities, and pydefect 0.10.1 for the correction", "known_error": "Four deep acceptors' levels were 0.4 to 1.2 eV deeper than measured."}, "notes": ["Charges from +1 to −1 were calculated, in a supercell of 56 atoms whose images lie 9.9 Å apart. There, at one mean-value k-point, away from Γ, VASP relaxed ten defect structures with PBEsol, and then, with r²SCAN+rVV10, the best at each charge that the defect held. A relaxation stops, often at its first step in the second functional, once it is predicted to gain under 4 meV more in the first or 8 meV in the second, and that gain is counted. One that runs out of steps may have up to 50 meV left. The size correction (after Kumagai and Oba) uses a static permittivity of 17 to 30 by axis.", "Only the nearest neighbours are listed, so longer bonds may be left out.", "The remaining notes are on the crystal's structure and ground state.", "With spin–orbit coupling a gap in r²SCAN+rVV10 is usually too narrow, so it needn't be nearer the real one than the gap without."], "caution": "Some of these results are doubtful; see the notes after them.", "values": {"host_band_gap_eV": 1.74, "stable_charges": [0, -1], "further_charges_may_be_stable": true, "transition_levels": [{"charges": "0/-1", "above_valence_band_eV": 0.24, "below_conduction_band_eV": 1.49}]}, "structure": {"cell": {"a": 4.939, "c": 16.352}, "sites": [["Ba", "4e", 0, 0, 0.3611], ["Hf", "2a", 0, 0, 0], ["Se", "4e", 0, 0, 0.1644], ["S", "4c", 0, 0.5, 0]], "relaxed_in": "r²SCAN+rVV10", "starting_structure": "a calculated one from the Alexandria database"}, "ground_state": {"method": "r²SCAN+rVV10", "program": "our DFT code", "energy_above_hull_meV_per_atom": 0, "magnetic_order": "none"}, "notes_on_the_results": {"notes": ["VASP then ran DD-RSH-CAM on three of the defect's structures and on the perfect cell, with the atoms held. Those are the states that were stable in r²SCAN or might become so, and the hybrid hasn't tested any other charge. The valence-band top is the perfect cell's highest level, moved by r²SCAN's step from its k-point to the true top, and the gap of 1.7 eV is DD-RSH-CAM's by our DFT code. These values leave out spin–orbit coupling, which narrows the ground state's gap by 0.11 eV. DD-RSH-CAM's share of exact exchange falls from 100% at short range to 15% at long range, which is the inverse of the crystal's electronic permittivity, and is half way between at 0.4 Å. Where a band edge is made of d levels whose shell isn't full, DD-RSH-CAM's gap can be far too wide: by 1 to 3 eV in the monoxides from MnO to NiO (Liu et al., 2020, J. Phys.: Condens. Matter 32, 015502). In our tests it is 0.7 eV too wide in TiO₂, whose shell is empty, and in LiCoO₂, whose cobalt has no moment, it is 6.5 eV where HSE06 gives 4.2.", "As the Fermi level rises through the gap, the defect's charge goes from 0 to −1. (0/−1) lies 0.24 eV above the valence-band top and 1.49 eV below the conduction-band bottom. No positive state was found to be stable in the gap (but no starting structure put a second hole into the first one's distortion).", "Counting from the valence-band top, the study from r²SCAN+rVV10's energies, in HSE06's gap of 1.4 eV, has (0/−1) at 0.19 eV. That puts (0/−1) 1.21 eV below HSE06's conduction-band bottom. That study's energy at a charge of 0 isn't plain r²SCAN's, whose self-interaction tends to spread a carrier. The trapped hole's energy is taken from its orbital, as calculated in the same structure without that carrier.", "At a charge of −1, it has 5 Se at 3.22 to 3.59 Å and 4 S at 3.38 Å, where Ba had 5 Se at 3.22 to 3.52 Å and 4 S at 3.36 Å. At a charge of 0, with one unpaired electron and 60% of the atoms' spin on one Se, it has 5 Se at 3.20 to 3.67 Å and 4 S at 3.29 to 3.44 Å, where Ba had 5 Se at 3.22 to 3.52 Å and 4 S at 3.36 Å.", "At a charge of +1, DD-RSH-CAM leaves a force of 0.8 eV/Å, net of any in the perfect cell, on an atom of a localised state that misses being stable by 0.23 eV, so that state might gain up to some tenths of an eV by relaxing.", "The remaining notes are on the crystal's structure and ground state.", "At its size, the gap in r²SCAN+rVV10 is typically 20 to 40% too narrow, by our tests, and can be under half the real one."]}, "run_times": {"this_property": ["Our DFT code, r²SCAN DFPT permittivity and Born charges with their ground state (7 atoms, 147 k-points, further k-points of its own for the field's response): 23 s on 16 vCPUs (AMD EPYC).", "Our DFT code, RPA@r²SCAN dielectric matrix at one q-point with its ground state (7 atoms, 9 k-points, 832 empty bands, 150 eV screening cutoff): 9 s on 16 vCPUs (AMD EPYC).", "Our DFT code, DD-RSH-CAM single point (7 atoms, 72 k-points): 25 s on 16 vCPUs (AMD EPYC).", "Our DFT code, DD-RSH-CAM's screened stand-in single point with band energies (7 atoms, 72 k-points, bands at 1 k-point): 66 s on 16 vCPUs (Intel Xeon).", "Our DFT code, r²SCAN single point, 2 runs (7 atoms): 9 s (75 k-points) and 11 s (243 k-points) on 4 vCPUs (AMD EPYC).", "Our DFT code, r²SCAN single point with band energies, 2 runs (7 atoms, 147 k-points): 10 s (bands at 7 k-points) and 16 s (bands at 65 k-points) on 4 vCPUs (AMD EPYC).", "Our DFT code, HSE06 single point with band energies (7 atoms, 72 k-points, bands at 1 k-point): 33 s on 16 vCPUs (AMD EPYC).", "Our DFT code, r²SCAN single point with band energies (7 atoms, 147 k-points, bands at 4 k-points): 15 s on 4 vCPUs (Intel Xeon).", "Our DFT code, r²SCAN DFPT Γ-point phonons, permittivity and Born charges with their ground state (7 atoms, 147 k-points, further k-points of its own for the field's response): 24 s on 16 vCPUs (AMD EPYC).", "pydefect, finite-size charge corrections, 19 runs: 2 to 4 s each on 4 vCPUs, summing to 46 s.", "Its runs, timed or not, include those on the perfect crystal, and the semilocal search for the defect's structures."]}}